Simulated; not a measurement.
{"formula": "YF3", "space_group": "Cmcm", "property": "quasiparticle band gap", "method": {"name": "G₀W₀ from r²SCAN, without phonons or spin–orbit coupling, but for the values that name the coupling", "program": "dft", "known_error": "In our tests on 11 crystals to which it gave over 7 eV, G₀W₀ from r²SCAN missed the measured band gap by 0.45 eV on average and by up to 0.9, and was too wide in all five oxides and too narrow in three of four fluorides."}, "notes": ["For the gap with spin–orbit coupling, each band edge is moved as the coupling moves it in r²SCAN.", "Excitons absorb light below this gap: in our calculations on halides by 0.1 eV in a network with a narrow gap, as in PbI₂, and by 0.5 to 2.3 eV where the gap is wide or the complexes are separate, as in NaCl, LiF and Cs₂TiBr₆.", "The DFT code gives the quasiparticle levels, and our own scripts extrapolate them in plane waves and k-points and interpolate them onto a denser mesh of k-points.", "Coordinates of k are in the reciprocal axes of the conventional cell."], "caution": "Some of these results are doubtful; see the notes after them.", "structure": {"cell": {"a": 3.588, "b": 7.747, "c": 6.886}, "sites": [["Y", "4c", 0, 0.2511, 0.25], ["F", "4c", 0, 0.5506, 0.25], ["F", "8f", 0, 0.1565, 0.5663]], "relaxed_in": "r²SCAN", "starting_structure": "a calculated one from the Open Quantum Materials Database"}, "values": {"band_gap_eV": 12.03, "gap_type": "indirect", "valence_top_at": "Γ", "conduction_bottom_at": "zone-boundary point k = (0, 1, 0)", "least_direct_gap_eV": 12.17, "least_direct_gap_at": "zone-boundary point k = (0, 1, 0)", "numerical_error_eV": 0.11, "quasiparticle_weight_at_valence_top": 0.81, "quasiparticle_weight_at_conduction_bottom": 0.86, "gap_between_the_same_states_in_r²SCAN_eV": 8.36, "gap_between_the_same_states_with_bare_exchange_eV": 21.2, "band_gap_with_spin_orbit_eV": 12.03, "least_direct_gap_with_spin_orbit_eV": 12.17}, "ground_state": {"method": "r²SCAN", "program": "dft", "energy_above_hull_meV_per_atom": 27, "band_gap_eV": 8.36, "magnetic_order": "none"}, "notes_on_the_results": {"notes": ["Those differ slightly, which adds to the error of any difference between the runs, and can by itself fail a check.", "On 75 k-points, with the screening and the empty bands cut off at 100 eV, G₀W₀'s gap is an unconverged 11.52 eV. Extrapolating the mesh, from 32 and 75 points, changes that by 0.00 eV. Extrapolating the basis, by runs with harder PAW files and cutoffs of up to 400 eV on a coarser mesh, and by a remainder that is fitted to higher cutoffs in small cells, changes it by +0.52 eV. The numerical error is about ±0.11 eV, mostly from the basis.", "Leaving out phonons usually makes so wide a gap wider than the real one, but G₀W₀ itself can fall short here, and the two errors then partly cancel: against measured gaps with the phonons' narrowing removed, G₀W₀ from r²SCAN was 0.3 eV too narrow in MgO and 0.9 in LiF.", "Spin–orbit coupling changes r²SCAN's gap by under 0.02 eV.", "The remaining notes are on the crystal's structure and ground state.", "The crystal lies 27 meV per atom above another structure of this formula, a measured one (COD 4124705) in space group Pnma."]}, "run_times": {"this_property": ["G₀W₀@r²SCAN quasiparticle energies with their ground state, 3 runs (8 atoms, 249 bands, 100 eV screening cutoff): from 7 s (6 k-points) to 29 s (75 k-points) on 4 vCPUs (Intel Xeon), summing to 51 s.", "G₀W₀@r²SCAN quasiparticle energies with their ground state, 2 runs (8 atoms, 6 k-points): 67 s (493 bands, 165 eV screening cutoff) and 4.0 min (943 bands, 260 eV screening cutoff) on 4 vCPUs (Intel Xeon).", "G₀W₀@r²SCAN quasiparticle energies with their ground state (8 atoms, 6 k-points, 1,770 bands, 400 eV screening cutoff): 4.8 min on 16 vCPUs (Intel Xeon).", "r²SCAN single point with band energies (8 atoms, 120 k-points, bands at 23 k-points): 5 s on 4 vCPUs (Intel Xeon).", "r²SCAN+SOC single point with band energies (8 atoms, 120 k-points, with a search for the band edges over many further k-points): 6 s on 16 vCPUs (Intel Xeon).", "Together these used 1.7 vCPU-hours."]}}